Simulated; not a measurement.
{"formula": "Hf(Se2O5)(SeO4)", "space_group": "Cc", "property": "relaxed structure and formation energy", "method": {"name": "r²SCAN", "program": "dft", "known_error": "On oxides and halides in our tests, it missed measured formation enthalpies by 0.07 eV per atom and volumes by 1% on average. Its competing phases and elements may have used any of our builds. Put on one zero, their energies agreed within 0.13 meV per atom in nine of ten, but about one magnetic run in fifty ended in another state."}, "notes": ["A learned potential took the relaxation's first steps, and DFT finished it. No distortion of lower symmetry was looked for, except any that an order of spins or orbitals brings, so the crystal may be unstable against one.", "The values with spin–orbit coupling rest on a further run, with no atom moved. All the others leave it out.", "The hull is built from a list of measured and predicted phases of these elements, in the same method. Most of those were relaxed by a learned potential and then loosely by DFT, which in a few left the potential's cell as it was.", "In our tests the cohesive energies of 22 transition metals missed by 0.4 eV per atom on average, and a compound carries its elements' errors in proportion.", "A label such as Se1 counts that element's sites, in the structure's order.", "The formation energy is relative to hcp Hf, trigonal Se and O₂ molecules.", "Our list of phases has no other structure of this formula, so none was compared.", "The gap in r²SCAN is typically 20 to 30% too narrow, by our tests."], "values": {"formation_energy_eV_per_atom": -1.391, "energy_above_hull_meV_per_atom": 28, "cohesive_energy_eV_per_atom": 4.43, "band_gap_eV": 4.31, "gap_is_direct": false, "least_direct_gap_eV": 4.32, "density_g_per_cm3": 4.49, "volume_Å3_per_atom": 15.91, "magnetic_order": "none", "formation_energy_with_spin_orbit_eV_per_atom": -1.387, "band_gap_with_spin_orbit_eV": 4.3, "least_direct_gap_with_spin_orbit_eV": 4.31, "dimensions_of_bonding": 3, "is_polar": true, "nearest_neighbours_Å": {"Se–O": 1.61, "Hf–O": 2.02}, "neighbours": {"Hf": "6 O at 2.02 to 2.11 Å [HfO₆ octahedron, angles 83 to 97°]", "Se1": "4 O at 1.61 to 1.68 Å [SeO₄ tetrahedron, angles 106 to 114°]", "Se2 and Se3": "3 O at 1.67 to 1.82 Å [SeO₃ trigonal pyramid]", "O1, O2, O3, O7, O8 and O9": "1 Se at 1.67 to 1.68 Å and 1 Hf at 2.02 to 2.11 Å (Se–O–Hf 130 to 165°)", "O4 and O5": "1 Se at 1.61 to 1.62 Å", "O6": "2 Se at 1.81 and 1.82 Å (128° apart)"}, "lowest_mixture_of_other_formulas": [{"formula": "Hf(SeO3)2", "space_group": "P2_1/c", "share_of_atoms": 0.692, "formation_energy_eV_per_atom": -1.81, "structure_is_by_analogy": true}, {"formula": "SeO2", "space_group": "P4_2/mbc", "share_of_atoms": 0.231, "formation_energy_eV_per_atom": -0.705, "structure_is_from": "the Materials Project"}, {"formula": "O2", "space_group": "C2/m", "share_of_atoms": 0.077, "formation_energy_eV_per_atom": -0.028, "structure_is_from": "the Materials Project"}], "energy_above_that_mixture_meV_per_atom": 28}, "structure": {"cell": {"a": 13.9, "b": 6.809, "c": 10.064, "beta": 119.7}, "sites": [["Hf", "4a", 0, 0.1999, 0], ["Se", "4a", 0.1212, 0.4857, 0.8126], ["Se", "4a", 0.2649, 0.0039, 0.2997], ["Se", "4a", 0.3475, 0.393, 0.7044], ["O", "4a", 0.0416, 0.4636, 0.1261], ["O", "4a", 0.049, 0.327, 0.8553], ["O", "4a", 0.1513, 0.0713, 0.1373], ["O", "4a", 0.1516, 0.3166, 0.4139], ["O", "4a", 0.2291, 0.3655, 0.8347], ["O", "4a", 0.3367, 0.1293, 0.718], ["O", "4a", 0.3434, 0.2042, 0.3321], ["O", "4a", 0.4278, 0.3781, 0.6239], ["O", "4a", 0.449, 0.4395, 0.8841]], "relaxed_in": "r²SCAN", "before_relaxation": {"source": "a calculated one from the Alexandria database", "space_group": "Cc", "cell": {"a": 14.08, "b": 6.931, "c": 10.165, "beta": 119.69}, "sites": [["Hf", "4a", 0, 0.2008, 0], ["Se", "4a", 0.1208, 0.4797, 0.8109], ["Se", "4a", 0.2647, 0.004, 0.2977], ["Se", "4a", 0.349, 0.3931, 0.7053], ["O", "4a", 0.0394, 0.4606, 0.125], ["O", "4a", 0.0482, 0.3214, 0.8541], ["O", "4a", 0.1516, 0.0779, 0.1358], ["O", "4a", 0.1565, 0.328, 0.4189], ["O", "4a", 0.2254, 0.3544, 0.8245], ["O", "4a", 0.3384, 0.1284, 0.7172], ["O", "4a", 0.3455, 0.2025, 0.3349], ["O", "4a", 0.4298, 0.3812, 0.6244], ["O", "4a", 0.4505, 0.4424, 0.8861]]}}, "notes_on_the_results": {"notes": ["Through its 6 O, Hf shares corners with 6 Se. Through its 4 O, Se1 shares corners with 2 Hf. Through their 3 O, Se2 and Se3 each share corners with 2 Hf and 1 Se (Se–O–Se 128°).", "No moments survive from a start with parallel spins.", "The band gap is indirect, from Γ to the zone-boundary point k = (0.5, 0.5, −0.5). The least direct gap lies at the zone-boundary point k = (0.5, 0.5, −0.5). Here k is in the reciprocal axes of the conventional cell."]}, "run_times": {"relaxation_and_ground_state": ["The learned potential PET-MAD, first guess at the structure, which DFT may not use (26 atoms): 19 s on 4 vCPUs (AMD EPYC).", "r²SCAN single point, 2 runs (26 atoms): 15 s (30 k-points, spin-polarised) and 18 s (108 k-points) on 16 vCPUs (AMD EPYC).", "r²SCAN single point (26 atoms, 18 k-points): 19 s on 4 vCPUs (AMD EPYC).", "r²SCAN relaxation (26 atoms, 30 k-points, 8 steps): 30 s on 16 vCPUs (AMD EPYC).", "r²SCAN single point with band energies, 2 runs (26 atoms, 30 k-points): 21 s (bands at 36 k-points) and 28 s (bands at 72 k-points) on 16 vCPUs (AMD EPYC).", "r²SCAN+SOC single point with band energies (26 atoms, 18 k-points, bands at 11 k-points): 26 s on 16 vCPUs (AMD EPYC).", "Together these used 39 vCPU-minutes."]}}